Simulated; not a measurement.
{"formula": "Ti6RhZn", "space_group": "Pm-3", "property": "a calculation that gave no result", "of": {"calculation": "magnetocrystalline anisotropy", "settings": {"functional": "r2SCAN", "self-consistent": false}}, "method": {"name": "magnetocrystalline anisotropy, for the crystal as relaxed in r²SCAN", "program": "dft"}, "caution": "The crystal's structure or ground state is in some doubt; see the notes after the results.", "structure": {"cell": {"a": 5.034}, "sites": [["Ti", "6f", 0.2506, 0, 0.5], ["Rh", "1a", 0, 0, 0], ["Zn", "1b", 0.5, 0.5, 0.5]], "relaxed_in": "r²SCAN", "starting_structure": "a calculated one from the Alexandria database"}, "ground_state": {"method": "r²SCAN", "program": "dft", "energy_above_hull_meV_per_atom": 42, "magnetic_order": "ferromagnetic", "kind_of_order_is_decided_in_this_method": false}, "notes_on_the_results": {"notes": ["No orbital moments are given, since the spins' response to spin–orbit coupling could not be solved. By its cubic symmetry the crystal has no anisotropy of second order.", "The remaining notes are on the crystal's structure and ground state.", "The crystal's relaxation began in space group R-3 with 8 atoms in the primitive cell, and ended within 0.03 Å of the higher symmetry of space group Pm-3.", "The magnetic order is undecided, since the lowest states are too close to rank with confidence. DFT often gives a metal weak moments that the real one lacks, so this one's may not be real."]}, "run_times": {"this_calculation": ["r²SCAN single point with force-theorem magnetic anisotropy, stopped by an error (8 atoms, 432 k-points, spin-polarised): 51 s on 16 vCPUs (Intel Xeon)."]}}